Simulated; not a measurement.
{"formula": "Pd2SnTe", "space_group": "P2_1/c", "property": "electric field gradients and quadrupole couplings", "method": {"name": "r²SCAN", "program": "our DFT code", "known_error": "In our tests on 74 crystals, 83 quadrupole couplings of various elements lay typically 10% from the measured ones, and within 25% four times in five, though small ones can be far off."}, "notes": ["The gradients are for atoms at rest. Vzz is the tensor's principal value of largest size. A coupling is the size of eQVzz/h, for the isotope's tabulated quadrupole moment Q (Stone, IAEA, INDC(NDS)-0833, 2021). A site's number counts its element's sites in the structure's order.", "Spin–orbit coupling is left out, which can move the gradients at and beside Sn and Te. In our tests it moved some heavy elements' by next to nothing, and Bi's in Bi₂Se₃ by over half."], "caution": "Some of these results are doubtful; see the notes after them.", "values": {"sites": {"Pd1": {"Vzz_1e21_V_per_m2": -3.07, "asymmetry": 0.4, "Vzz_axis": "towards a neighbouring Pd", "isotope": "105Pd", "quadrupole_coupling_size_MHz": 49.0, "highest_NQR_line_MHz": 14.3}, "Pd2": {"Vzz_1e21_V_per_m2": -2.8, "asymmetry": 0.97, "Vzz_axis": "towards a neighbouring Pd", "isotope": "105Pd", "quadrupole_coupling_size_MHz": 44.7, "highest_NQR_line_MHz": 11.9}, "Sn": {"Vzz_1e21_V_per_m2": 8.2, "asymmetry": 0.64}, "Te": {"Vzz_1e21_V_per_m2": 11.3, "asymmetry": 0.62}}}, "structure": {"cell": {"a": 8.653, "b": 6.753, "c": 5.857, "beta": 97.34}, "sites": [["Pd", "4e", 0.1323, 0.2132, 0.0128], ["Pd", "4e", 0.3349, 0.7145, 0.5736], ["Sn", "4e", 0.1034, 0.593, 0.8091], ["Te", "4e", 0.364, 0.0704, 0.7701]], "relaxed_in": "r²SCAN", "starting_structure": "a calculated one from the Alexandria database"}, "ground_state": {"method": "r²SCAN", "program": "our DFT code", "energy_above_hull_meV_per_atom": 8, "magnetic_order": "none"}, "notes_on_the_results": {"notes": ["At Pd1, a coarser mesh of k-points changes the gradient by 5%.", "By Löwdin's projections, Pd1's d orbitals hold 9.34 electrons, and dxy + dx²−y² − (dxz + dyz)/2 − dz² is 0.00, with z along the axis of Vzz; Pd2's d orbitals hold 9.33 electrons, and dxy + dx²−y² − (dxz + dyz)/2 − dz² is +0.04, with z along the axis of Vzz. These counts move charge from anions to cations, so they compare only between sites with like neighbours, and to about 0.03 electron. A positive imbalance makes Vzz more positive, but uneven p orbitals, which aren't counted, often outweigh it.", "The gradient at Pd1 and Pd2 is what is left of large parts that cancel. In our repeats of gradients over 0.3 × 10²¹ V/m² that passed our other checks, our DFT code's and VASP's sizes differed by over a quarter at 3 of 36 sites of Pd and 12 of 55 of Pt.", "At Sn and Te, a coarser mesh of k-points may change the gradient by up to a quarter, or by 0.04 × 10²¹ V/m² where it is small.", "Where the asymmetry is near 1, Vzz's sign and axis say little."]}, "run_times": {"this_property": ["Our DFT code, r²SCAN single point with electric field gradients, 2 runs (16 atoms): 33 s (550 k-points) and 40 s (280 k-points) on 16 vCPUs (Intel Xeon).", "Our DFT code, r²SCAN single point (16 atoms, 280 k-points): 40 s on 16 vCPUs (Intel Xeon).", "Together these used 30 vCPU-minutes."]}}